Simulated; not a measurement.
{"formula": "Cs2InVBr6", "space_group": "Fm-3m", "property": "orbital make-up of the electronic states", "method": {"name": "r²SCAN+U+rVV10 (U = 1 eV on V), with Löwdin's projections of the states", "program": "our DFT code", "known_error": "In our tests on eleven compounds of Cr to Ni, VASP's U, which acts on other orbitals than our DFT code's, gave the d states 1 to 9 points more of the valence edge, in one made the lowest empty state another band's, and moved the d states' centre up by up to 0.4 eV and the anion's p down by up to 0.6 in the five where those were compared, while another choice of orbitals often changes a share by 10 to 60% of itself."}, "notes": ["Our DFT code projects the states on free atoms' orbitals, made orthogonal by Löwdin's method, and our own script averages over energy, so counts and shares are approximate.", "A shell's centre is the mean energy of the middle 80% of its filled states, over all its element's atoms, and its marks are the means around their 10% and 90% points. Its count includes its share of the bonds, so a formally empty shell has one too.", "Energies are from the valence-band top, and states are counted down to −17 eV. A shell may have gaps between its marks, so its centre is a mean and needn't be a level. Weight in a distant band can pull a mark far out, and the centre too.", "The U lowers the filled states of the shell that it acts on and raises the empty ones, so these figures depend on its size.", "The shares of the highest filled and the lowest empty state are means over any states that are degenerate with them. Those within 0.3 eV can differ, since a flatter band nearby can outweigh that state.", "The rest of the states lies in shells that aren't named, such as most elements' outer s, or in no orbital, as between the atoms. Most metals' empty p shells aren't projected on, so their neighbours' counts and shares take in part of that weight.", "The empty d shell of Cs isn't projected on, so the other atoms' shares take in part of that weight.", "These states are calculated without spin–orbit coupling, which would split Br 4p, Cs 5p and In 5p.", "The remaining notes are on the crystal's structure and ground state.", "In our tests on five chlorides and bromides, the gap in r²SCAN with a U was up to 1.5 eV too narrow.", "r²SCAN+U+rVV10 can choose the wrong magnetic order, or give one to a crystal that really has none."], "caution": "The crystal's structure or ground state is in some doubt; see the notes after the results.", "values": {"filled_shells": {"Cs 5p": {"electrons_per_atom": 6.0, "centre_eV": -8.17, "lower_mark_eV": -8.2, "upper_mark_eV": -8.1}, "In 5s": {"electrons_per_atom": 1.8, "centre_eV": -2.65, "lower_mark_eV": -5.8, "upper_mark_eV": -0.3}, "In 5p": {"electrons_per_atom": 1.0, "centre_eV": null, "lower_mark_eV": null, "upper_mark_eV": -2.4}, "V 3d": {"electrons_per_atom": 3.5, "centre_eV": -2.45, "lower_mark_eV": -4.4, "upper_mark_eV": -0.9}, "Br 4p": {"electrons_per_atom": 5.5, "centre_eV": -2.82, "lower_mark_eV": -4.4, "upper_mark_eV": -1.7}}, "shares_within_0.3_eV_of_the_valence_band_top_percent": {"In 5s": 49, "Br 4p": 37, "V 3d": 9, "the rest": 5}, "shares_within_0.3_eV_of_the_conduction_band_bottom_percent": {"V 3d": 87, "Br 4p": 11, "the rest": 2}, "shares_of_the_highest_filled_state_percent": {"In 5s": 53, "Br 4p": 43, "the rest": 5}, "shares_of_the_lowest_empty_state_percent": {"V 3d": 87, "Br 4p": 10, "the rest": 2}}, "structure": {"cell": {"a": 11.165}, "sites": [["Cs", "8c", 0.25, 0.25, 0.25], ["In", "4a", 0, 0, 0], ["V", "4b", 0.5, 0.5, 0.5], ["Br", "24e", 0.2709, 0, 0]], "relaxed_in": "r²SCAN+U+rVV10 (U = 1 eV on V)", "starting_structure": "a calculated one from the Alexandria database"}, "ground_state": {"method": "r²SCAN+U+rVV10", "program": "our DFT code", "energy_above_hull_meV_per_atom": 106, "magnetic_order": "antiferromagnetic"}, "notes_on_the_results": {"notes": ["Part of In 5p lies far down, among the s bands, which pull its lower mark down to −15.1 eV, and can pull its centre too, which comes out at −6.41 eV, so neither is given as a value.", "The highest energy at which Cs 5p holds most of the states is −8.09 eV, and the next band begins 1.90 eV above that.", "The remaining notes are on the crystal's structure and ground state.", "The electrons with a U may settle in several states, and this is the lowest that a search found in this cell."]}, "run_times": {"this_property": ["Our DFT code, r²SCAN+U+rVV10 single point with density of states (20 atoms, 5×5×5 k-mesh, 9×9×9 k-mesh for the density of states, spin-polarised): 4.0 min on 16 vCPUs (Intel Xeon)."]}}